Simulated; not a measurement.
{"formula": "Ta2CoRu5B2", "space_group": "P4/mbm", "property": "magnetic ground state among collinear orders", "method": {"name": "r²SCAN", "program": "dft", "known_error": "On metals of V to Ni other than oxides and halides in our tests, it told rightly whether a magnet has a net moment or is an antiferromagnet in 82 of 96, made strong magnets' net moments 14% too large on average, and gave moments to 13 of 22 that have no magnetic order. Its competing phases and elements may have used any of our builds. Put on one zero, their energies agreed within 0.13 meV per atom in nine of ten, but about one magnetic run in fifty ended in another state."}, "notes": ["The moments are spins alone, and a site's is that within a sphere whose radius is about 0.4 of its atom's shortest bond.", "A label such as Ru1 counts that element's sites, in the structure's order.", "The values with spin–orbit coupling rest on a further run, with no atom moved and the spins started along c. All the others leave it out.", "The polarisation is averaged over about 0.1 eV.", "Moments that are too large can reverse the polarisation's sign, as they do in iron.", "In our tests r²SCAN made most magnetic metals' net moments too large, a few by over half. A weak moment can be several times too large, and even a large one may not be real."], "caution": "Some of these results are doubtful; see the notes after them.", "structure": {"cell": {"a": 9.197, "c": 2.983}, "sites": [["Ta", "4g", 0.1767, 0.6767, 0], ["Co", "2a", 0, 0, 0], ["Ru", "2c", 0, 0.5, 0.5], ["Ru", "8j", 0.0712, 0.2137, 0.5], ["B", "4g", 0.3747, 0.8747, 0]], "relaxed_in": "r²SCAN", "starting_structure": "a calculated one from the Alexandria database"}, "values": {"magnetic_order": "ferromagnetic", "kind_of_order_is_decided_in_this_method": true, "net_moment_μB_per_formula_unit": 3.52, "magnetisation_T": 0.33, "site_moments_μB": {"Co": 2.36, "Ru1": 0.03, "Ru2": 0.27}, "spin_polarisation_at_fermi_level_percent": 10, "with_spin_orbit": {"sizes_of_spin_moments_μB": {"Co": 2.36, "Ru": {"from": 0.04, "to": 0.27}}, "net_spin_moment_μB_per_formula_unit": 3.56}, "without_it_on_the_same_k_points": {"sizes_of_spin_moments_μB": {"Co": 2.36, "Ru": {"from": 0.04, "to": 0.27}}, "net_spin_moment_μB_per_formula_unit": 3.58}, "list_of_orders": [{"order": "parallel spins", "energy_meV_per_magnetic_atom": 0}, {"order": "spins opposed in none of the Co–Co pairs at 2.98 Å and half at 6.50 Å", "energy_meV_per_magnetic_atom": 11.5}, {"order": "spins opposed in none of the Co–Co pairs at 2.98 Å and all at 6.50 Å", "energy_meV_per_magnetic_atom": 38}, {"order": "spins opposed in half of the Co–Co pairs at 2.98 Å and none at 6.50 Å", "energy_meV_per_magnetic_atom": 44}, {"order": "spins opposed in all of the Co–Co pairs at 2.98 Å and none at 6.50 Å", "energy_meV_per_magnetic_atom": 47}]}, "ground_state": {"method": "r²SCAN", "program": "dft", "energy_above_hull_meV_per_atom": 0}, "notes_on_the_results": {"notes": ["By their coarse meshes of k-points, the list's energies can be several meV off.", "This is the lowest state found from eight collinear starts. The list's distances and energies, per Co, are from rougher runs with fewer k-points, on the structure relaxed from parallel spins. With the two compared states relaxed and with the full k-points, the best other state lies 10.1 meV per Co higher. The list leaves out further states, from +51 up."]}}